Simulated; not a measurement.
{"formula": "Sc4SeS5", "space_group": "C2/m", "property": "Seebeck coefficient against doping and temperature", "of": {"carriers": "electrons"}, "method": {"name": "Boltzmann equation at a constant relaxation time, on r²SCAN's bands with spin–orbit coupling", "program": "The DFT code and BoltzTraP2 26.3.1", "known_error": "In our tests on 18 doped crystals with gaps under 1 eV in r²SCAN, it missed 76 measured coefficients by 24 μV/K in the median, and nine in ten by under 100."}, "notes": ["BoltzTraP2 interpolated the bands from 276 k-points that symmetry leaves distinct, and misses further points near the edges by about 1 meV.", "The undoped values hang on the gap, and the coefficient above all on the assumption that electrons and holes have the same relaxation time. At 300 K they hold only for a perfect crystal, since a real one's defects can outnumber so few carriers.", "Each mass is that of one parabolic band with as many electrons and the same conductivity or Seebeck coefficient. Those are of the electrons alone, and count the undoped crystal's own among them.", "While one sign of carrier conducts, the coefficient depends on how the relaxation time changes with energy, and not on its length. The second set of values has scattering in proportion to the density of states, which in doped crystals missed measurements by more, nearly always falling short, and sometimes had the wrong sign.", "The highest power factor is sought among the dopings of 10¹⁷ to 10²¹ per cm³ that give the coefficient the carriers' own sign, and leave the Fermi level within 0.5 eV of the gap.", "Doping only moves the Fermi level in the static crystal's bands, which is crude at 10²¹ per cm³. Phonon drag and polarons are left out, and whether the crystal can be so doped or so heated isn't calculated."], "caution": "Some of these results are doubtful; see the notes after them.", "values": {"net_doping_per_cm3": [1e+18, 1e+19, 1e+20, 1e+21], "seebeck_coefficient_microvolt_per_K": {"300 K": [-488, -290, -99, -12], "600 K": [-261, -333, -155, -24], "900 K": [-153, -207, -185, -36]}, "seebeck_coefficient_with_scattering_by_density_of_states_microvolt_per_K": {"300 K": [-479, -281, -92, -4], "600 K": [-374, -332, -144, -9], "900 K": [-284, -282, -173, -15]}, "seebeck_coefficient_by_axis_microvolt_per_K": {"best conducting": {"300 K": [-488, -290, -100, -13], "600 K": [-328, -339, -156, -27], "900 K": [-194, -235, -188, -42]}, "second": {"300 K": [-487, -289, -99, -10], "600 K": [-312, -337, -154, -20], "900 K": [-212, -247, -185, -29]}, "third": {"300 K": [1, -232, -63, -52], "600 K": [586, 727, 375, -105], "900 K": [455, 495, 658, -135]}}, "conductivity_over_relaxation_time_1e18_per_ohm_m_s": {"300 K": [0.063, 0.63, 6.0, 39], "600 K": [0.18, 0.62, 5.7, 39], "900 K": [1.1, 1.3, 5.5, 38]}, "conductivity_over_relaxation_time_by_axis_1e18_per_ohm_m_s": {"best conducting": {"300 K": [0.096, 0.96, 9.2, 63], "600 K": [0.26, 0.94, 8.7, 62], "900 K": [1.5, 1.9, 8.4, 62]}, "second": {"300 K": [0.092, 0.92, 8.8, 55], "600 K": [0.25, 0.9, 8.3, 54], "900 K": [1.4, 1.8, 7.9, 52]}, "third": {"300 K": [1.8e-05, 0.00013, 0.00076, 0.0055], "600 K": [0.036, 0.0088, 0.0011, 0.0064], "900 K": [0.24, 0.18, 0.026, 0.0078]}}, "undoped_seebeck_coefficient_microvolt_per_K": {"300 K": -295, "600 K": -185, "900 K": -145}, "undoped_seebeck_coefficient_with_scattering_by_density_of_states_microvolt_per_K": {"300 K": -354, "600 K": -347, "900 K": -283}, "undoped_seebeck_coefficient_by_axis_microvolt_per_K": {"best conducting": {"300 K": -351, "600 K": -274, "900 K": -188}, "second": {"300 K": -511, "600 K": -246, "900 K": -206}, "third": {"300 K": 826, "600 K": 545, "900 K": 450}}, "undoped_conductivity_over_relaxation_time_1e18_per_ohm_m_s": {"300 K": 0.0011, "600 K": 0.16, "900 K": 1.0}, "undoped_conductivity_over_relaxation_time_by_axis_1e18_per_ohm_m_s": {"best conducting": {"300 K": 0.0016, "600 K": 0.22, "900 K": 1.5}, "second": {"300 K": 0.0015, "600 K": 0.22, "900 K": 1.4}, "third": {"300 K": 0.00036, "600 K": 0.046, "900 K": 0.25}}, "undoped_carriers_of_each_sign_per_cm3": {"300 K": 1.2e+16, "600 K": 2e+18, "900 K": 1.4e+19}, "fermi_level_above_the_conduction_band_bottom_eV": {"300 K": [-0.09, -0.03, 0.06, 0.49], "600 K": [-0.18, -0.1, 0.04, 0.49], "900 K": [-0.16, -0.14, 0.01, 0.48]}, "conductivity_mass_in_electron_masses": {"300 K": [0.45, 0.45, 0.47, 0.72], "600 K": [0.48, 0.48, 0.5, 0.73], "900 K": [0.51, 0.51, 0.53, 0.74]}, "seebeck_mass_in_electron_masses": {"300 K": [0.96, 0.94, 0.77, 0.39], "600 K": [0.77, 0.76, 0.69, 0.4], "900 K": [0.67, 0.67, 0.63, 0.4]}, "highest_power_factor_over_relaxation_time_1e10_W_per_m_K2_s": {"300 K": 7.3, "600 K": 14, "900 K": 19}, "doping_at_that_power_factor_per_cm3": {"300 K": 4e+19, "600 K": 8e+19, "900 K": 1e+20}, "seebeck_coefficient_at_that_power_factor_microvolt_per_K": {"300 K": -169, "600 K": -171, "900 K": -162}, "gap_of_these_bands_eV": 0.41}, "structure": {"cell": {"a": 16.132, "b": 3.732, "c": 7.65, "beta": 105.49}, "sites": [["Sc", "4i", 0.1809, 0, 0.1175], ["Sc", "4i", 0.495, 0, 0.7297], ["Se", "2a", 0, 0, 0], ["S", "2c", 0, 0, 0.5], ["S", "4i", 0.3386, 0, 0.1343], ["S", "4i", 0.3379, 0, 0.674]], "relaxed_in": "r²SCAN", "starting_structure": "a calculated one from the Alexandria database"}, "ground_state": {"method": "r²SCAN", "program": "dft", "energy_above_hull_meV_per_atom": 95, "magnetic_order": "none"}, "notes_on_the_results": {"notes": ["The undoped crystal's own electrons and holes change the coefficient by 10 μV/K or more up to 10¹⁹ per cm³ at 600 K and up to 10¹⁹ at 900 K, and the second set's often at heavier doping and lower temperature too. Those values hang on the gap, and on giving electrons and holes the same relaxation time. r²SCAN usually makes a gap too narrow. HSE06 gives these bands a gap of 0.95 eV.", "The bands have a gap of 0.41 eV, against a gap of 0.44 eV without spin–orbit coupling.", "Within 0.3 eV of their bottom, the conduction bands have minima at the zone-boundary point k = (1, 0, 0) (one valley). Here k is in the reciprocal axes of the conventional cell. Valleys with a barrier of under 15 meV between them count as one.", "The values without an axis are for grains of all orientations side by side. In so low a symmetry the axes are the conductivity's principal ones, which are found anew at each doping and temperature. It can conduct under 5% as well along the third as it does at best, so the coefficient there is of little use, and a few carriers of the other sign can set it.", "The remaining notes are on the crystal's structure and ground state.", "In r²SCAN, a gap as narrow as this crystal's is often half the real one, or less."]}, "run_times": {"this_property": ["r²SCAN+SOC single point with band energies, 3 runs (10 atoms, 96 k-points): from 17 s (bands at 58 k-points) to 30 s (bands at 125 k-points) on 16 vCPUs (AMD EPYC), summing to 75 s.", "BoltzTraP2, band interpolation and Boltzmann transport (10 atoms, 6 bands, 276 irreducible k-points): 5 s on 4 vCPUs (AMD EPYC).", "BoltzTraP2, band interpolation and search for valleys (10 atoms, 6 bands, 276 irreducible k-points): 4 s on 4 vCPUs (AMD EPYC).", "Together these used 21 vCPU-minutes."]}}